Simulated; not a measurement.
{"formula": "Sc3HfNi2", "space_group": "Pmc2_1", "property": "plasma frequency and Fermi velocity", "method": {"name": "r²SCAN", "program": "The DFT code and BoltzTraP2 26.3.1", "known_error": "In our tests on 28 metals, its plasma frequencies missed the measured ones by 13% in the median and were mostly too high, most of all in the magnets Fe and FeSn, at 1.7 and 2.6 times the measured."}, "notes": ["BoltzTraP2 interpolated the bands from 425 irreducible k-points. The sums over the Fermi surface are at 300 K, without spin–orbit coupling. The plasma frequency is Drude's, unscreened. All electrons are taken to have one mean free path λ, which isn't calculated. Correlations that make electrons heavier are left out."], "structure": {"cell": {"a": 4.464, "b": 7.939, "c": 6.226}, "sites": [["Sc", "2a", 0, 0.0823, 0], ["Sc", "2a", 0, 0.3309, 0.371], ["Sc", "2b", 0.5, 0.1631, 0.66], ["Hf", "2b", 0.5, 0.4247, 0.0283], ["Ni", "2a", 0, 0.351, 0.7852], ["Ni", "2b", 0.5, 0.1631, 0.2501]], "relaxed_in": "r²SCAN", "starting_structure": "a calculated one from the Alexandria database"}, "values": {"plasma_frequency_eV": 2.26, "rms_fermi_velocity_1e5_m_per_s": 2.01, "resistivity_times_mean_free_path_1e-16_ohm_m2": 21.3, "lowest_plasma_frequency_eV": 1.98, "highest_plasma_frequency_eV": 2.72, "resistivity_times_mean_free_path_along_best_axis_1e-16_ohm_m2": 14.8, "resistivity_times_mean_free_path_along_worst_axis_1e-16_ohm_m2": 27.7}, "ground_state": {"method": "r²SCAN", "program": "dft", "energy_above_hull_meV_per_atom": 27, "magnetic_order": "none"}, "notes_on_the_results": {"notes": ["The plasma frequency is 2.72 eV along a, 2.01 along b and 1.98 along c, with a root mean square of 2.26. On their own k-mesh, these sums have 0.89 states per eV and atom at the Fermi level.", "The resistivity times λ is 14.8 × 10⁻¹⁶ Ω m² along a, 27.0 along c and 27.7 along b, with a harmonic mean of 21.3.", "The remaining notes are on the crystal's structure and ground state.", "Another structure of this formula, one built by analogy with a form of Mg₃TiNi₂, in space group Fd-3m, lies 19 meV per atom below the crystal."]}, "run_times": {"this_property": ["r²SCAN single point with band energies, 5 runs (12 atoms, 200 k-points): from 18 s (bands at 75 k-points) to 71 s (bands at 320 k-points) on 16 vCPUs (Intel Xeon), summing to 3.1 min.", "BoltzTraP2, band interpolation and Boltzmann transport, 3 runs (12 atoms, 8 bands): from 3 s (75 irreducible k-points) to 3 s (425 irreducible k-points) on 4 vCPUs (Intel Xeon), summing to 9 s.", "Together these used 51 vCPU-minutes."]}}